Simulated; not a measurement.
{"formula": "BaAg2GeSe2S2", "space_group": "C2", "property": "lattice thermal conductivity", "of": {"temperature_K": 300}, "method": {"name": "harmonic phonons by finite displacements in r²SCAN+rVV10", "program": "Our DFT code for the forces and phonopy 4.13 for the interpolation, with our own scripts for the force constants and sums", "known_error": "In our tests of r²SCAN, 11 of 136 crystals with a measured structure had an imaginary mode, and in 7 crystals whose lowest mode was at 20i to 73i cm⁻¹, VASP's lay within 9 cm⁻¹ of it."}, "notes": ["The remaining notes are on the crystal's structure and ground state.", "r²SCAN+rVV10 puts Cu's and Ag's filled d levels too high, so such a compound's gap is typically 0.6 to 1.1 eV too narrow, and can close."], "caution": "Some of these results are doubtful; see the notes after them.", "values": {"conductivity_W_per_m_K": null}, "structure": {"cell": {"a": 10.665, "b": 6.97, "c": 6.965, "beta": 130.15}, "sites": [["Ag", "4c", 0.2494, 0, 0.2636], ["Ba", "2a", 0, 0.5124, 0], ["Ge", "2b", 0, 0.9894, 0.5], ["Se", "4c", 0.1561, 0.1923, 0.8527], ["S", "4c", 0.1586, 0.8083, 0.4717]], "relaxed_in": "r²SCAN+rVV10", "starting_structure": "a calculated one from the Open Quantum Materials Database"}, "ground_state": {"method": "r²SCAN+rVV10", "program": "our DFT code", "energy_above_hull_meV_per_atom": 7, "magnetic_order": "none"}, "notes_on_the_results": {"notes": ["No conductivity was calculated, since the Boltzmann equation needs every phonon to be real.", "There are imaginary modes at 1 of the 6 wavevectors that were calculated. The lowest calculated mode is 17i cm⁻¹ at Γ. It has 99% of its kinetic energy on Ag. Ag moves furthest. So the crystal would probably distort at 0 K, unless zero-point motion prevents it. Heat can make such a structure stable, which harmonic phonons can't show."]}, "run_times": {"this_property": ["Our DFT code, r²SCAN+rVV10 single point, 114 runs: from 8 s (8 atoms, 288 k-points) to 66 s (16 atoms, 144 k-points) on 16 vCPUs, summing to 62 min.", "Our DFT code, r²SCAN DFPT permittivity and Born charges with their ground state (8 atoms, 5×5×5 k-mesh, further k-points of its own for the field's response): 52 s on 16 vCPUs (Intel Xeon).", "phonopy, phonon spectrum and thermal properties from given force constants (8 atoms): 3 s on 4 vCPUs (AMD EPYC).", "phonopy, phonon density of states from given force constants (8 atoms): 2 s on 4 vCPUs (AMD EPYC).", "Together these used 17 vCPU-hours."]}}